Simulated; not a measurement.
{"formula": "AgAlSnTe4", "space_group": "I-4", "property": "band gap", "method": {"name": "HSE06, without phonons or spin–orbit coupling, but for the values that name the coupling", "program": "dft", "known_error": "In our tests on 80 compounds of Cu or Ag, HSE06 missed the measured gap by 0.35 eV on average, and was usually too narrow."}, "notes": ["The change that spin–orbit coupling makes to the gap is from HSE06 made self-consistent with it.", "Coordinates of k are in the reciprocal axes of the conventional cell."], "values": {"band_gap_eV": 1.19, "gap_type": "indirect", "valence_top_at": "Γ", "conduction_bottom_at": "zone-boundary point k = (0, 0, 1)", "least_direct_gap_eV": 1.61, "least_direct_gap_at": "Γ", "band_gap_with_spin_orbit_eV": 0.93, "least_direct_gap_with_spin_orbit_eV": 1.33}, "structure": {"cell": {"a": 6.252, "c": 11.812}, "sites": [["Ag", "2a", 0, 0, 0], ["Al", "2c", 0, 0.5, 0.25], ["Sn", "2b", 0, 0, 0.5], ["Te", "8g", 0.2382, 0.2608, 0.6424]], "relaxed_in": "r²SCAN+rVV10", "starting_structure": "a calculated one, made by putting other elements into a structure from the Materials Project or the Crystallography Open Database and relaxing it with the learned potential PET-OMat"}, "ground_state": {"method": "r²SCAN+rVV10", "program": "dft", "energy_above_hull_meV_per_atom": 8, "band_gap_eV": 0.78, "band_gap_with_spin_orbit_eV": 0.56, "magnetic_order": "none"}, "run_times": {"this_property": ["HSE06 single point with band energies (7 atoms, 75 k-points, bands at 4 k-points): 27 s on 16 vCPUs (AMD EPYC).", "HSE06 single point (7 atoms, 75 k-points): 46 s on 16 vCPUs (Intel Xeon).", "HSE06 single point (7 atoms, 16 k-points): 8 s on 16 vCPUs (AMD EPYC).", "HSE06+SOC single point (7 atoms, 16 k-points): 32 s on 16 vCPUs (AMD EPYC).", "Together these used 30 vCPU-minutes."]}}